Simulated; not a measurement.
{"formula": "Y2MnRu3", "space_group": "R-3m", "property": "magnetic ground state among collinear orders", "method": {"name": "r²SCAN", "program": "dft", "known_error": "On metals of V to Ni other than oxides and halides in our tests, it told rightly whether a magnet has a net moment or is an antiferromagnet in 82 of 96, made strong magnets' net moments 14% too large on average, and gave moments to 13 of 22 that have no magnetic order. Its competing phases and elements may have used any of our builds. Put on one zero, their energies agreed within 0.13 meV per atom in nine of ten, but about one magnetic run in fifty ended in another state."}, "notes": ["The moments are spins alone, and a site's is that within a sphere whose radius is about 0.4 of its atom's shortest bond.", "Moments that are too large can reverse the polarisation's sign, as they do in iron.", "In our tests r²SCAN made most magnetic metals' net moments too large, a few by over half. A weak moment can be several times too large, and even a large one may not be real."], "caution": "Some of these results are doubtful; see the notes after them.", "values": {"magnetic_order": "ferromagnetic", "kind_of_order_is_decided_in_this_method": true, "net_moment_μB_per_formula_unit": 2.4, "magnetisation_T": 0.26, "site_moments_μB": {"Y": -0.05, "Mn": 3.59, "Ru": -0.35}, "spin_polarisation_at_fermi_level_percent": -25, "list_of_orders": [{"order": "parallel spins", "energy_meV_per_magnetic_atom": 0}, {"order": "spins opposed in 1/6 of the Mn–Mn pairs at 5.29 Å", "energy_meV_per_magnetic_atom": 73}, {"order": "spins opposed in 1/3 of the Mn–Mn pairs at 5.29 Å", "energy_meV_per_magnetic_atom": 121}, {"order": "spins opposed in 2/3 of the Mn–Mn pairs at 5.29 Å", "energy_meV_per_magnetic_atom": 132}, {"order": "spins opposed in all of the Mn–Mn pairs at 5.29 Å", "energy_meV_per_magnetic_atom": 172}]}, "structure": {"cell": {"a": 5.362, "c": 12.888}, "sites": [["Y", "6c", 0, 0, 0.3765], ["Mn", "3a", 0, 0, 0], ["Ru", "9d", 0.5, 0, 0.5]], "relaxed_in": "r²SCAN", "starting_structure": "a calculated one from the Alexandria database"}, "ground_state": {"method": "r²SCAN", "program": "dft", "energy_above_hull_meV_per_atom": 0}, "notes_on_the_results": {"notes": ["By their coarse meshes of k-points, the list's energies can be several meV off.", "The polarisation is averaged over about 0.1 eV, and is negative since it favours the minority spin.", "The opposed moments on Ru are too small to count in the order's name, and over 0.5 μB they would make it ferrimagnetic.", "This is the lowest state found from five collinear starts. The list's distances and energies, per Mn, are from rougher runs with fewer k-points, on the structure relaxed from parallel spins. With the two compared states relaxed and with the full k-points, the best other state of short period (spins opposed in all of the pairs at 5.29 Å) lies 80 meV per Mn higher. An order that turns over less often, as with two layers up and two down, or unevenly, as with one spin in four, lies closer to parallel spins, at +73 meV per Mn in the rougher runs, but isn't counted as the best other state."]}}